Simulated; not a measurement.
{"formula": "C12H24Br2N6S3Zn", "space_group": "R3", "property": "refractive index and optical absorption", "method": {"name": "r²SCAN+rVV10 by independent particles, moved to HSE06's gap, without excitons, local fields, phonons or spin–orbit coupling", "program": "dft", "known_error": "In our tests on three crystals of molecules or rare-gas atoms the refractive index was 6 to 9% too high, partly because their relaxed cells are denser than the measured ones."}, "notes": ["The onsets rest on HSE06's gap, which is too narrow in such crystals, and leave out excitons, which lower a real edge and so take back much of that error, or reverse it. In our two tests, that gap lay 0.3 and 0.4 eV above the measured edge of absorption.", "Coordinates of k are in the reciprocal axes of the conventional cell.", "The remaining notes are on the crystal's structure and ground state.", "In a crystal of molecules, the gap in r²SCAN+rVV10 was typically 35 to 45% narrower than by G₀W₀ in our tests."], "structure": {"cell": {"a": 11.259, "c": 14.097}, "sites": [["N", "9b", 0.0111, 0.7615, 0], ["N", "9b", 0.1045, 0.7318, 0.4121], ["H", "9b", -0.0166, 0.3768, 0.8133], ["H", "9b", 0.0563, 0.6047, 0.1068], ["H", "9b", 0.0541, 0.4628, 0.6448], ["H", "9b", 0.0864, 0.203, 0.2615], ["H", "9b", 0.1673, 0.6895, 0.6236], ["H", "9b", 0.1766, 0.6868, 0.8389], ["H", "9b", 0.1974, 0.752, 0.4366], ["H", "9b", 0.2021, 0.7747, 0.0139], ["Zn", "3a", 0, 0, 0.6179], ["C", "9b", 0.0164, 0.5123, 0.6935], ["C", "9b", 0.0336, 0.6228, 0.3573], ["C", "9b", 0.0394, 0.4846, 0.7939], ["C", "9b", 0.088, 0.8735, 0.1901], ["S", "9b", 0.0904, 0.2322, 0.6478], ["Br", "3a", 0, 0, 0.4414], ["Br", "3a", 0, 0, 0.8695]], "relaxed_in": "r²SCAN+rVV10", "starting_structure": "a measured one from the Crystallography Open Database"}, "values": {"refractive_index_at_long_wavelengths": 1.77, "electronic_permittivity": 3.12, "refractive_index_at_589_nm": 1.8, "refractive_index_at_589_nm_by_polarisation": {"across c": 1.82, "along c": 1.76}, "birefringence_at_long_wavelengths": 0.056, "birefringence_at_589_nm": 0.062, "abbe_number": 30, "onset_of_direct_absorption_at_1_per_μm_eV": 5.33, "onset_above_band_gap_eV": 0.0, "onset_of_direct_absorption_at_10_per_μm_eV": 5.4, "direct_absorption_at_589_nm_per_μm": 0, "efficiency_of_an_ideal_solar_cell_0.5_μm_thick_by_direct_absorption_percent": 0.0}, "ground_state": {"method": "r²SCAN+rVV10", "program": "dft", "energy_above_hull_meV_per_atom": 180, "magnetic_order": "none"}, "notes_on_the_results": {"notes": ["Every transition is moved up by 0.88 eV, which makes the least direct gap 5.33 eV, as in HSE06. That is also its band gap, to within 0.02 eV.", "The transition across r²SCAN+rVV10's least direct gap, at the zone-boundary point k = (0, 0, 1.5), is weak: its Kane energy 2|p|²/m is 0.35 eV, as a mean over polarisations (0.00 across c and 1.1 along c). The first transition at that point whose mean Kane energy is 1 eV or more lies 0.21 eV higher. But absorption is strong just above that gap, so the transition across the least direct gap doesn't describe the edge.", "The polarisations' onsets lie close together: their spread, from where one reaches 1 per μm to where all do, is 0.03 eV.", "Up to 12 eV, the mean ε₂, smoothed by 0.1 eV, has peaks of 3.7 at 5.6 eV, 4.5 at 6.8 eV, 2.9 at 9.4 eV and 3.1 at 10.6 eV."]}, "run_times": {"this_property": ["HSE06 single point with band energies (48 atoms, 3×3×3 k-mesh, bands at 4 k-points): 89 s on 16 vCPUs (AMD EPYC).", "r²SCAN+rVV10 single point with independent-particle optics (48 atoms, 32 k-points, 195 bands, k·p interpolation between the k-points): 30 s on 16 vCPUs (AMD EPYC).", "r²SCAN+rVV10 single point with independent-particle optics (48 atoms, 32 k-points, 1 k-point for the optics, 75 empty bands): 29 s on 16 vCPUs (AMD EPYC).", "Together these used 39 vCPU-minutes."]}}